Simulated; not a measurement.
{"formula": "Ca6Au2In", "space_group": "Immm", "property": "electric field gradients and quadrupole couplings", "method": {"name": "r²SCAN", "program": "dft", "known_error": "These runs use the DFT code's usual PAW data, as the ground state did."}, "notes": ["The gradients are for atoms at rest. Vzz is the tensor's principal value of largest size. A coupling is the size of eQVzz/h, for the isotope's tabulated quadrupole moment Q (Stone, IAEA, INDC(NDS)-0833, 2021). A site's number counts its element's sites in the structure's order.", "Spin–orbit coupling is left out, which can move the gradients at and beside Au and In. In our tests it moved some heavy elements' by next to nothing, and Bi's in Bi₂Se₃ by over half.", "The gradients are those of the magnetic state, whose order, uneven filling of the orbitals or slight distortion can give a site a gradient or an asymmetry that the structure's symmetry forbids. Where it makes a site's atoms differ, the largest is given. An NQR line leaves out the hyperfine field of that order, which would split it."], "caution": "Some of these results are doubtful; see the notes after them.", "structure": {"cell": {"a": 9.651, "b": 10.254, "c": 11.164}, "sites": [["Ca", "8l", 0, 0.3099, 0.2433], ["Ca", "8m", 0.1885, 0, 0.1581], ["Ca", "8n", 0.2909, 0.3226, 0], ["Au", "4g", 0, 0.1823, 0], ["Au", "4i", 0, 0, 0.3657], ["In", "2b", 0, 0.5, 0.5], ["In", "2d", 0.5, 0, 0.5]], "relaxed_in": "r²SCAN", "starting_structure": "a calculated one from the Alexandria database"}, "values": {"sites": {"Ca1": {"Vzz_1e21_V_per_m2": 2.52, "asymmetry": 0.55, "isotope": "43Ca", "quadrupole_coupling_size_MHz": 2.48, "highest_NQR_line_MHz": 0.516}, "Ca2": {"Vzz_1e21_V_per_m2": -1.45, "asymmetry": 0.54, "isotope": "43Ca", "quadrupole_coupling_size_MHz": 1.44, "highest_NQR_line_MHz": 0.298}, "Ca3": {"Vzz_1e21_V_per_m2": -1.85, "asymmetry": 0.21, "isotope": "43Ca", "quadrupole_coupling_size_MHz": 1.82, "highest_NQR_line_MHz": 0.389}, "Au1": {"Vzz_1e21_V_per_m2": 10.8, "asymmetry": 0.8, "Vzz_axis": "along c", "isotope": "197Au", "quadrupole_coupling_size_MHz": 143, "highest_NQR_line_MHz": 78.6}, "Au2": {"Vzz_1e21_V_per_m2": -13.5, "asymmetry": 0.79, "Vzz_axis": "along b", "isotope": "197Au", "quadrupole_coupling_size_MHz": 179, "highest_NQR_line_MHz": 98.3}, "In1": {"Vzz_1e21_V_per_m2": -7.35, "asymmetry": 0.49, "isotope": "115In", "quadrupole_coupling_size_MHz": 137, "highest_NQR_line_MHz": 22.4}, "In2": {"Vzz_1e21_V_per_m2": 7.26, "asymmetry": 0.39, "isotope": "115In", "quadrupole_coupling_size_MHz": 135, "highest_NQR_line_MHz": 22.3}}}, "ground_state": {"method": "r²SCAN", "program": "dft", "energy_above_hull_meV_per_atom": 32, "magnetic_order": "ferromagnetic", "kind_of_order_is_decided_in_this_method": false}, "notes_on_the_results": {"notes": ["At Au1, a coarser mesh of k-points changes the gradient by 5%.", "The gradient at Au1 and Au2 is less sure than the known error says. Those of linear gold(I) were 11 to 38% too small, and those of square-planar gold(III) up to 1.9 mm/s off, most of all where the measured one is near zero.", "At Ca1, Ca2, Ca3, In1 and In2, a coarser mesh of k-points may change the gradient by up to a quarter, or by 0.04 × 10²¹ V/m² where it is small.", "The remaining notes are on the crystal's structure and ground state.", "The magnetic order is undecided, since no order with opposed spins was tried. DFT often gives a metal weak moments that the real one lacks, so this one's may not be real."]}, "run_times": {"this_property": ["r²SCAN single point with electric field gradients (18 atoms, 7×7×7 k-mesh, spin-polarised): 8.5 min on 16 vCPUs (Intel Xeon).", "r²SCAN single point with electric field gradients on a coarser k-mesh as a check (18 atoms, 192 k-points, spin-polarised): 2.4 min on 16 vCPUs (Intel Xeon).", "Together these used 2.9 vCPU-hours."]}}